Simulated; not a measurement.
{"formula": "GaAl7", "space_group": "Fm-3m", "property": "Bader charges", "method": {"name": "r²SCAN, with Bader's analysis of the density", "program": "our DFT code", "known_error": "In our tests on over 100 crystals, our DFT code's and VASP's mean charges of an element differed by 0.01 e in the median, and by about 0.3 e at most, in perchlorates, where our DFT code's match a calculation with all the electrons."}, "notes": ["Sites are numbered by element in the order of the structure's list, and are given only where an element's atoms differ by 0.05 e or more.", "A Bader charge is not an oxidation state: in a salt it's usually smaller, and in an alloy it also counts how the atoms share the space.", "Our own script averages the atoms' charges, and gives any maximum of the density on a bond between two like atoms of a non-metal or metalloid to those atoms.", "Electrons between the atoms, as in an electride, count as an atom's unless the density has a maximum there."], "values": {"mean_charges_e": {"Ga": -0.93, "Al": 0.13}, "charges_of_unlike_sites_e": {"Al1": 0.08, "Al2": 0.14}, "mean_basin_volumes_Å3": {"Ga": 20.1, "Al": 15.4}}, "structure": {"cell": {"a": 7.998}, "sites": [["Ga", "4a", 0, 0, 0], ["Al", "4b", 0.5, 0.5, 0.5], ["Al", "24d", 0, 0.25, 0.25]], "relaxed_in": "r²SCAN", "starting_structure": "a calculated one from the Alexandria database"}, "ground_state": {"method": "r²SCAN", "program": "our DFT code", "energy_above_hull_meV_per_atom": 29, "magnetic_order": "none"}, "run_times": {"this_property": ["Our DFT code, r²SCAN single point with Bader charges (8 atoms, 9×9×9 k-mesh): 11 s on 4 vCPUs (AMD EPYC)."]}}